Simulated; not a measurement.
{"formula": "LaRh6Sn3Si", "space_group": "P-6m2", "property": "optical response and colour of a metal", "method": {"name": "r²SCAN", "program": "dft", "known_error": "In our tests on 21 metals, its reflectance near 633 nm missed the measured one by 4 percentage points in the median, but by 19 to 28 in copper, TiN and AuAl₂, and in an earlier test by 38 in VN."}, "notes": ["The spectrum is that of independent particles, without local fields or spin–orbit coupling. The free electrons' damping isn't calculated, but taken as 0.1 eV. The transitions between bands are smeared by 0.1 eV, and their lifetimes, which would smooth peaks and dips, are left out.", "A reflectance is a flat surface's at normal incidence, and the colour is that of its mirror reflection in daylight. They and ε are means over polarisations. The film is free-standing and has that mean ε, and the sunlight is AM1.5G. The sphere is far smaller than the wavelength, and a value for a range is a mean over photon energy.", "r²SCAN misplaces the f levels of La, so the transitions from or to them are unreliable.", "The lowest plasmon is taken as the first energy at which ε₁ rises through zero with an ε₂ under 2, or under 5 if that zero is sharp. The strongest peak of energy loss can lie far higher. Over 8 eV ε₁ often grazes zero, so the plasmon can be many eV wide, and another zero could have counted. Its energy hasn't been tested against measurement."], "structure": {"cell": {"a": 7.463, "c": 3.976}, "sites": [["La", "1a", 0, 0, 0], ["Rh", "3j", 0.5205, 0.4795, 0], ["Rh", "3k", 0.2106, 0.7894, 0.5], ["Sn", "3k", 0.8028, 0.1972, 0.5], ["Si", "1c", "1/3", "2/3", 0]], "relaxed_in": "r²SCAN", "starting_structure": "a guess, made by putting other elements into another crystal's structure, and relaxing or resizing it with learned potentials"}, "values": {"unscreened_plasma_energy_of_free_electrons_eV": 3.05, "polarisation_of_plasmon_and_onset": "none, as they are those of the mean ε", "lowest_plasmon_eV": 15.62, "interband_onset_eV": null, "reflectance_percent": {"450 nm": 51, "550 nm": 52, "633 nm": 53, "650 nm": 54}, "permittivity_at_633_nm": {"ε1": 1.0, "ε2": 20}, "interband_ε2": {"0.5 eV": 40, "0.75 eV": 39, "1 eV": 40, "1.25 eV": 27, "1.5 eV": 28, "2 eV": 20, "3 eV": 14, "5 eV": 9.0}, "colour_CIELAB": {"L*": 78, "a*": -1, "b*": 1, "C*": 1}, "sunlight_absorbed_by_an_opaque_piece_percent": 44, "daylight_through_a_10_nm_film_percent": 22, "width_of_hyperbolic_range_eV": 0.0, "absorption_of_a_small_sphere_in_water_um2_per_um3": {"400 to 700 nm": 15, "700 to 1350 nm": 4.5}, "mean_interband_ε2_from_800_to_2500_nm": 35}, "ground_state": {"method": "r²SCAN", "program": "dft", "energy_above_hull_meV_per_atom": 0, "magnetic_order": "none"}, "notes_on_the_results": {"notes": ["The free electrons' plasma energy is 3.05 eV (3.0 across c and 3.1 along c). The mean ε₁ first rises through zero at 0.50 eV, but with an ε₂ of 48 that is too damped to count as a plasmon. The lowest zero that is sharp, or has little loss, is the plasmon at 15.62 eV.", "The mean ε₂ of the transitions between bands is already over 1 at 0.3 eV, the lowest energy that is looked at, so no onset is given. A clear window, in which it stays under 1 just above the plasmon, is looked for only where the plasmon lies under 5 eV.", "At 633 nm, depending on the polarisation, it reflects 52% across c and 55% along c, a contrast of 2 points by the unrounded values.", "The absorption of a small sphere of it in water has no strong, clear peak between 0.5 and 5 eV, but rises to 52 μm² per μm³ by 5 eV. The sphere's plasmon needs ε₁ near −3.5 and a small ε₂.", "From 4.17 eV to 5.09 eV, ε₁ is negative for one polarisation and positive for another, and that is the widest of several such stretches. But to count as hyperbolic it has to be larger in size than ε₂ in both, and no such range is 0.05 eV wide. Within that stretch it comes nearest at 4.45 eV, where ε is 1.0 + 7.7i across c and −1.3 + 9.5i along c."]}, "run_times": {"this_property": ["r²SCAN single point with independent-particle optics (11 atoms, 396 k-points, 180 bands, k·p interpolation between the k-points): 4.3 min on 4 vCPUs (AMD EPYC)."]}}